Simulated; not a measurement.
{"series": "the step the O vacancy + H₂ → 2 H on its cations, at the O vacancy of amorphous SiO₂ in a stack of amorphous SiO₂ on β-Ga₂O₃(-201), by its depth at interface 1, β-Ga₂O₃(-201) under amorphous SiO₂", "what_changes": "its depth, and with it the local bonds and strain, which differ from site to site", "about": "These values are gathered from the members' own records, and the series may have further members that aren't given here. A pair of members is compared in the methods that have both. The methods disagree on it if two put it in opposite orders, each by more than any stated margin, and it's otherwise too close to tell if one is within that margin. Signs are counted likewise. A percentage is null where the mean size is within the margin. Agreement between methods doesn't show that they're right.", "quantities": [{"quantity": "the reaction energy, in eV", "methods_and_checks": ["Plane-wave PAW DFT, with waves that fade out about a cutoff of 510 eV and end at 561, the one k-point (¼, ¼, ¼) and 0.01 eV of Gaussian smearing. A learned potential proposed each route, and r²SCAN and HSE06 each relaxed its ends and its elastic band, unless a member's note says otherwise. The other hybrids are single points on HSE06's path, and the other functionals on r²SCAN's. Each member has its own lowest route, so the partner atoms can differ, as well as what the series changes. A route has a start and an end. Each is this route's own local minimum, with the reactants or the products side by side, and their lowest form can lie well under it. A site alone was relaxed once from the clean stack's structure, with no search for lower forms. Against 10 measured activation energies of H₂'s reaction with dangling bonds and of the H's loss, with zero-point terms, HSE06 was 0.35 eV off on average (16% of their size). That missed our marks, but beat predicting no change between like cases. The others' mean misses were: HISS 0.36 eV (17%), r²SCAN 0.39 eV (18%). At the Si and Ge of a channel, its barriers counted from H₂ in the gas were on average 0.33 eV too low (21%), and its energies to free an H atom 0.48 eV too high (18%). Some of the measured barriers count from H₂ dissolved in the oxide, which could move that first error by 0.1 eV (6%) either way. Those are all in Si, SiGe, SiC or SiO₂, and no other material's, passivant's or step's energy was checked. On amorphous SiO₂ on β-Ga₂O₃(-201): In HSE06 the clean stack has filled states on O up to 0.4 eV over the crystal's valence edge, which can take a hole from a defect."], "members": [{"member": "at a depth of -1.0 Å (O124, which was bonded to three Ga and one Si)", "note": "In r²SCAN the top is that of the reactants' approach, and H250–H251 breaks between later images, so no rates are given. In r²SCAN the path passes a well of at least 2.21 eV, which may come from a detour of the band, and only one of its tops was climbed. The hybrids' values are single points on r²SCAN's path.", "HSE06": -3.79, "HISS": -4.34, "r²SCAN": -3.52, "r²SCAN+rVV10": -3.46, "RPBE": -2.88}, {"member": "at a depth of 0.4 Å (O185, which was bonded to two Ga and one Si)", "HSE06": -2.61, "HISS": -3.0, "r²SCAN": -2.54, "r²SCAN+rVV10": -2.5, "RPBE": -2.07}], "agreement": {"margin": 0.05, "all methods": {"on_each_member's_sign": {"agree": 2, "disagree": 0}, "on_each_pair's_order": {"agree": 1, "disagree": 0}}, "HISS against HSE06": {"on_each_member's_sign": {"agree": 2, "disagree": 0}, "on_each_pair's_order": {"agree": 1, "disagree": 0}, "mean_difference": -0.47, "mean_absolute_difference_as_percent_of_the_mean_size": 14.7, "mean_absolute_difference_in_changes_between_members_as_percent_of_their_mean_size": 13.6}, "r²SCAN against HSE06": {"on_each_member's_sign": {"agree": 2, "disagree": 0}, "on_each_pair's_order": {"agree": 1, "disagree": 0}, "mean_difference": 0.17, "mean_absolute_difference_as_percent_of_the_mean_size": 5.3, "mean_absolute_difference_in_changes_between_members_as_percent_of_their_mean_size": 16.9}, "r²SCAN+rVV10 against HSE06": {"on_each_member's_sign": {"agree": 2, "disagree": 0}, "on_each_pair's_order": {"agree": 1, "disagree": 0}, "mean_difference": 0.22, "mean_absolute_difference_as_percent_of_the_mean_size": 6.9, "mean_absolute_difference_in_changes_between_members_as_percent_of_their_mean_size": 18.6}, "RPBE against HSE06": {"on_each_member's_sign": {"agree": 2, "disagree": 0}, "on_each_pair's_order": {"agree": 1, "disagree": 0}, "mean_difference": 0.725, "mean_absolute_difference_as_percent_of_the_mean_size": 22.7, "mean_absolute_difference_in_changes_between_members_as_percent_of_their_mean_size": 31.4}}}]}